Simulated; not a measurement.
{"property": "core-level binding energies and their shifts (XPS)", "surface": "bare Al(111)", "species": "What this step leaves on the surface.", "step": "Dissociative adsorption, on bare Al(111): AlCl₃ monomer dissociates at its bond to Cl", "equation": "AlCl₃ → AlCl₂* + Cl*", "notation": "A star marks what is bound to the surface. AlCl₃ arrives as a monomer. Such compounds can form dimers or chains, and the energies leave out what it takes to part those.", "molecules": ["AlCl₃, aluminium trichloride"], "structure_from": "r²SCAN+rVV10 in our DFT code relaxed it, after a search with a learned potential. In that functional the step's energy is -0.86 eV, where a negative one is downhill. That doesn't show that the step occurs, and the product may have lower forms.", "series": ["Core levels after a step on several surfaces: AlCl₃ monomer dissociates at its bond to Cl, changing the surface", "Core levels after a step on bare Al(111): MCl₃ dissociates at its bond to Cl, changing the central atom M", "Core levels after a step on bare Al(111): AlL₃ dissociates at its bond to L, changing the ligand L"], "slab": "The slab was cut from the bulk crystal, with 4 atomic layers. The lowest 2 are held at the bulk's places. Here its cell has 65 Al and 3 Cl in all, on 1.10 nm², which makes 0.91 of the added species per nm².", "definition": "A binding energy is the energy that takes one electron out of that atom's core shell, with the other electrons relaxed and the nuclei held, as in the main line of an X-ray photoelectron spectrum (XPS). It counts from the Fermi level. For a shift from a gas, the clean face's work function is added. A shift is this line less the other, so that a positive one is a higher binding energy. Its initial-state part is the change in the depth of the shell's Kohn–Sham level without a hole, and its final-state part is the rest, which is negative where the hole is better screened. Satellites, multiplets and vibrations are left out.", "method": "Plane-wave PAW DFT in VASP 6.6.1, in r²SCAN, RPBE and PBEsol, all on that one structure, with a cutoff of 450 eV, real-space projectors, Gaussian smearing of 0.15 eV, a Γ-centred 3×3 mesh, and the Coulomb kernel cut off across the vacuum. The PAW files are Al_GW and Cl_GW. Each energy is the difference of two self-consistent total energies, with and without the hole (ΔSCF). The hole is spherical and has no spin, and the rest of the core is frozen. The runs have no spin. The electron goes to the Fermi level. Our own classical correction, for a charge and its mirror image with the calculated dipole, takes out the repulsion of the hole's periodic images. Charges are Bader's, from critic2, and count the hole's own. They're only a rough guide to a shift, since a hole makes its atom's basin swell, and the border between two atoms of one element moves easily. So a species' gain of Bader electrons overstates what the hole draws from the slab, most of all where its atom is bonded to the surface. A bond here is a distance within about 0.4 Å of the sum of two covalent radii.", "scale": "The calculation gives only differences, so each functional is made to match one measured line of each element, which no shift depends on: Al 2p3/2 at 72.7 eV from the Fermi level in aluminium (as given by Preobrajenski et al., 2021); Cl 2p3/2 at 207.39 eV in HCl gas (as given by Beach, 1985).", "known_errors": "Our lab check was on faces of metals, clean and with atoms or small molecules. r²SCAN missed 19 measured shifts of the substrate's own top atoms by 0.07 eV on average, or 20% of their mean size (RPBE by 0.06 eV and PBEsol by 0.06 eV), and by 0.1 at most, and had the right sign in 15 of the 15 of 0.2 eV or more. It missed 34 binding energies by 0.20 eV on average, or 0.05% (RPBE by 0.26 eV and PBEsol by 0.27 eV), and by 0.7 at most. In a change of those from one species or surface to another it missed by 0.29 eV, or 23% of the changes' mean size. That met our own marks. It had no case like this one, with such a species on this sort of substrate, so these values' errors may be larger. On the molecules by which we chose the PAW files, r²SCAN's shifts differed on average from those of all-electron PySCF, whose whole core relaxes, by 0.15 eV for Al (6%; 6 molecules; 0.09 eV in the final-state part alone) and 0.09 eV for Cl (3%; 7 molecules; 0.03 eV in the final-state part alone). In tests on Al, Cu or Ru, a line moved by 0.02 eV on average and 0.07 at most with the holes twice as far apart, at the same coverage (6 holes, in PBEsol); by 0.01 eV on average and 0.02 at most with a finer k-mesh (6 holes, in PBEsol); by 0.04 eV on average and 0.14 at most with a cutoff of 600 eV and exact projectors (6 holes, in r²SCAN). At the top of a tall species the holes' distance moved one by 0.11 eV. No thicker slab of a metal was tested. No shift of a surface species from a free molecule was checked against measurements, and such a one also has the error of the face's vacuum level. The lines are for this coverage, and include the field of the species in the other cells. In three PBEsol tests outside metals, a quarter of the coverage moved a line by 0.14 to 0.37 eV, or 14 to 27% of the species' change to the vacuum level. A line also depends on its structure: bonds 0.02 Å shorter moved one molecule's Hf 4f by 0.22 eV.", "substrate": {"about": "Its own lines are of a hole in a supercell of 64 atoms of the bulk crystal, at the slab's calculated lattice. The scales' crystals have lattices of their own, so even a pure metal's line can differ a little from the one that sets its scale.", "binding_energy_eV": {"Al 2p3/2": {"r²SCAN": 72.65, "RPBE": 72.64, "PBEsol": 72.64}}, "clean_face's_work_function_eV": {"r²SCAN": 4.07, "RPBE": 3.97, "PBEsol": 4.1}, "work_function_with_the_species_in_r²SCAN_eV": 5.02}, "lines": [{"line": "Al 2p3/2", "atom": "Al1", "which_is": "Al in AlCl2, bonded to 2 Cl, and to 2 Al of the surface", "atoms_like_it_with_itself": 1, "bond_lengths_ang": {"Cl": [2.1, 2.24], "surface Al": [2.62, 2.63]}, "height_over_the_clean_face's_outermost_heavy_atom_ang": 2.1, "binding_energy_eV": {"r²SCAN": 73.42, "RPBE": 73.4, "PBEsol": 73.41}, "shifts": [{"from": "the substrate's own line", "eV": {"r²SCAN": 0.77, "RPBE": 0.76, "PBEsol": 0.77}, "initial-state_part_in_r²SCAN_eV": 0.62, "final-state_part_in_r²SCAN_eV": 0.15}, {"from": "free AlCl3's Al bonded to 3 Cl", "eV": {"r²SCAN": -5.15, "RPBE": -5.02, "PBEsol": -4.9}, "initial-state_part_in_r²SCAN_eV": -1.57, "final-state_part_in_r²SCAN_eV": -3.58}], "in_r²SCAN": {"bader_charge_without_and_with_the_hole_e": [1.17, 0.39], "species'_gain_of_bader_electrons_with_the_hole": 1.57, "correction_for_the_hole's_images_already_included_eV": 0.0}}, {"line": "Cl 2p3/2", "atom": "Cl2", "which_is": "Cl, bonded to Al of the surface", "atoms_like_it_with_itself": 1, "bond_lengths_ang": {"surface Al": [2.19]}, "height_over_the_clean_face's_outermost_heavy_atom_ang": 2.5, "binding_energy_eV": {"r²SCAN": 198.05, "RPBE": 198.09, "PBEsol": 198.14}, "shifts": [{"from": "free AlCl3's Cl bonded to Al", "eV": {"r²SCAN": -4.31, "RPBE": -4.29, "PBEsol": -4.21}, "initial-state_part_in_r²SCAN_eV": -1.56, "final-state_part_in_r²SCAN_eV": -2.75}], "in_r²SCAN": {"bader_charge_without_and_with_the_hole_e": [-0.82, -0.1], "species'_gain_of_bader_electrons_with_the_hole": 0.4, "correction_for_the_hole's_images_already_included_eV": -0.03}}, {"line": "Cl 2p3/2", "atom": "Cl3", "which_is": "Cl in AlCl2, bonded to Al, and to Al of the surface", "atoms_like_it_with_itself": 1, "bond_lengths_ang": {"Al": [2.24], "surface Al": [2.53]}, "height_over_the_clean_face's_outermost_heavy_atom_ang": 2.7, "binding_energy_eV": {"r²SCAN": 199.14, "RPBE": 199.12, "PBEsol": 199.16}, "shifts": [{"from": "free AlCl3's Cl bonded to Al", "eV": {"r²SCAN": -3.22, "RPBE": -3.26, "PBEsol": -3.19}, "initial-state_part_in_r²SCAN_eV": -0.33, "final-state_part_in_r²SCAN_eV": -2.89}], "in_r²SCAN": {"bader_charge_without_and_with_the_hole_e": [-0.86, -0.16], "species'_gain_of_bader_electrons_with_the_hole": 0.83, "correction_for_the_hole's_images_already_included_eV": -0.03}}, {"line": "Cl 2p3/2", "atom": "Cl4", "which_is": "Cl in AlCl2, bonded to Al", "atoms_like_it_with_itself": 1, "bond_lengths_ang": {"Al": [2.1]}, "height_over_the_clean_face's_outermost_heavy_atom_ang": 3.9, "binding_energy_eV": {"r²SCAN": 198.86, "RPBE": 198.86, "PBEsol": 198.87}, "shifts": [{"from": "free AlCl3's Cl bonded to Al", "eV": {"r²SCAN": -3.5, "RPBE": -3.52, "PBEsol": -3.47}, "initial-state_part_in_r²SCAN_eV": -1.23, "final-state_part_in_r²SCAN_eV": -2.27}], "in_r²SCAN": {"bader_charge_without_and_with_the_hole_e": [-0.8, -0.07], "species'_gain_of_bader_electrons_with_the_hole": 0.91, "correction_for_the_hole's_images_already_included_eV": -0.11}}, {"line": "Al 2p3/2", "atom": "Al5", "which_is": "surface Al bonded to 9 Al, and to Al of the species", "atoms_like_it_with_itself": 2, "bond_lengths_ang": {"Al": "2.75 to 2.97", "species Al": [2.62]}, "height_over_the_clean_face's_outermost_heavy_atom_ang": -0.1, "binding_energy_eV": {"r²SCAN": 72.37, "RPBE": 72.43, "PBEsol": 72.46}, "shifts": [{"from": "the substrate's own line", "eV": {"r²SCAN": -0.28, "RPBE": -0.21, "PBEsol": -0.19}, "initial-state_part_in_r²SCAN_eV": -0.3, "final-state_part_in_r²SCAN_eV": 0.02}], "in_r²SCAN": {"bader_charge_without_and_with_the_hole_e": [0.0, -1.71], "range_of_the_like_atoms'_initial-state_shifts_from_this_one_eV": [0.0, 0.07], "correction_for_the_hole's_images_already_included_eV": 0.0}}, {"line": "Al 2p3/2", "atom": "Al6", "which_is": "surface Al bonded to 6 Al, and to Cl of the species", "atoms_like_it_with_itself": 1, "bond_lengths_ang": {"Al": [2.8, 2.81, 2.85, 2.85, 2.87, 2.88], "species Cl": [2.19]}, "height_over_the_clean_face's_outermost_heavy_atom_ang": 0.3, "binding_energy_eV": {"r²SCAN": 73.02, "RPBE": 73.03, "PBEsol": 73.03}, "shifts": [{"from": "the substrate's own line", "eV": {"r²SCAN": 0.37, "RPBE": 0.39, "PBEsol": 0.38}, "initial-state_part_in_r²SCAN_eV": 0.26, "final-state_part_in_r²SCAN_eV": 0.11}], "in_r²SCAN": {"bader_charge_without_and_with_the_hole_e": [0.83, -0.43], "correction_for_the_hole's_images_already_included_eV": 0.0}}, {"line": "Al 2p3/2", "atom": "Al7", "which_is": "surface Al bonded to 9 Al, and to Cl of the species", "atoms_like_it_with_itself": 1, "bond_lengths_ang": {"Al": "2.80 to 2.97", "species Cl": [2.53]}, "height_over_the_clean_face's_outermost_heavy_atom_ang": 0.2, "binding_energy_eV": {"r²SCAN": 73.06, "RPBE": 73.08, "PBEsol": 73.08}, "shifts": [{"from": "the substrate's own line", "eV": {"r²SCAN": 0.41, "RPBE": 0.43, "PBEsol": 0.43}, "initial-state_part_in_r²SCAN_eV": 0.46, "final-state_part_in_r²SCAN_eV": -0.05}], "in_r²SCAN": {"bader_charge_without_and_with_the_hole_e": [0.44, -0.79], "correction_for_the_hole's_images_already_included_eV": 0.0}}], "agreement_of_the_functionals": {"shifts_whose_sign_they_agree_on": 8, "shifts_whose_sign_they_disagree_on": 0, "their_mean_span": "0.08 eV, or 3% of the shifts' mean size"}, "clean_face's_top_atoms'_binding_energies_in_r²SCAN_eV": ["Al bonded to 9 Al, 0.0 Å deep: 72.58", "Al bonded to 12 Al, 2.3 Å deep: 72.63"], "structure": {"about": "In Å, with z along the outward normal. The atoms with lines are numbered, and the rest of the species and the slab's nearest atoms follow.", "cell_ang": [[11.281, 0.0, 0.0], [-5.641, 9.77, 0.0], [0.0, 0.0, 21.0]], "atoms": ["Al1 0.00 0.00 0.00", "Cl2 4.15 0.13 0.39", "Cl3 0.02 -2.17 0.55", "Cl4 0.02 1.20 1.72", "Al5 1.43 0.13 -2.20", "Al6 4.21 0.11 -1.80", "Al7 -0.05 -2.36 -1.97", "Al -1.54 0.13 -2.13", "Al 2.81 0.91 -4.44", "Al -0.05 0.93 -4.41", "Al 1.34 -1.52 -4.46", "Al -1.46 -4.76 -2.17", "Al 6.98 0.11 -2.19", "Al 2.79 2.59 -2.18", "Al 1.37 -4.77 -2.17", "Al 2.78 -2.35 -2.21", "Al -0.05 2.55 -2.12", "Al -2.88 -2.34 -2.18", "Al 5.60 -2.34 -2.20", "Al 5.59 2.57 -2.18", "Al -0.05 -3.94 -4.46", "Al -1.44 -1.51 -4.44", "Al 5.57 0.91 -4.44", "Al 4.18 -1.48 -4.45"]}, "run_times": ["the ground state of a slab in VASP, in PBEsol and then RPBE and then r²SCAN (68 atoms): 406 s on 16 vCPUs (AMD EPYC).", "a core hole of a slab in VASP, in PBEsol and then RPBE and then r²SCAN, 7 runs (68 atoms): 330 to 601 s each on 16 vCPUs (AMD EPYC, Intel Xeon)."]}